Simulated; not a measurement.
{"material": "LaPt₂ on AlN(0001)", "family": "contacts to nitride semiconductors", "design": {"semiconductor": "AlN", "face": "(0001)", "contact": "LaPt2"}, "name": "LaPt₂ on AlN(0001)", "semiconductor": "AlN", "semiconductor_face": "(0001)", "contact": "LaPt2", "contact_structure": "relaxed from COD 1523578", "contact_space_group": "Fd-3m", "spin": "none, so any magnetic order is left out", "terminating_element": null, "segregated_element": null, "method": "Periodic cells of alternating semiconductor and contact, each with two interfaces and its own orientation of the contact, which takes the strain. The learned potential PET-MAD chose each cell's endings and arrangement. Our DFT code then relaxed all but the semiconductor's middle in r²SCAN (PAW, 480 eV). A barrier joins r²SCAN's Fermi level to the bulk's HSE06 band edges through the electrostatic potential in that middle, with spin–orbit coupling in the valence edge. It is the named face's, and the interface energy is the mean of that face's and the opposite one's. The interface energy is against the bulk semiconductor and the strained contact, whose strain energy is the learned potential's, at the chemical potentials given, which are in the middle of any range that is left free, and against the pure element for any added atoms. That with no reservoir has each cell at the potentials that favour it least, of those that the two crystals allow. A relaxation has settled once its forces are under 0.12 eV/Å and the next step promises under 0.03 eV, or once they are under 0.35 eV/Å and two steps have gained under 0.03 eV.", "check_against_measurements": {"summary": "This method failed its comparison with measurements on such contacts. Against published electron barriers of 13 contacts on GaN and AlN, it was 1.16 eV off (root mean square), though studies of n-type and p-type layers differ by more than that among themselves. Within one study, the difference between two contacts was 1.00 eV off, which is worse than the 0.42 eV of predicting none. AlGaN₂, BN, most compounds and interface energies are unchecked. That comparison came before the search was made to favour stoichiometric faces, and a rerun of most of its cases was still worse than predicting none. The calculated gaps of GaN and AlN are 3.15 and 5.61 eV, against a measured 3.43 (Liu et al., MRS Proceedings) and 6.02 (Physical Review B 82, 075208, 2010). So these values are this method's, and aren't known to be a real contact's.", "properties": {}}, "notes": ["with one cell, the barrier is that of the arrangement found, and another search could give a different one", "on this polar face the barrier is rough, as the potential's slope in the semiconductor's middle is followed in a straight line to the face", "every interface is clean and at 0 K; the search lets the outer 3 to 4 Å of each crystal mix, which for a reactive metal can take up most or all of the contact, as that may be only 11 Å thick", "the search is short and can miss the lowest arrangement, and the barriers have no image lowering or band bending", "the k-mesh is shifted to leave out the zone's centre, so states at a band's very edge aren't sampled; a negative barrier means that the Fermi level lies in the band, and its size is rough", "VASP supplied the band edges' small steps from the k-mesh to the true extrema, and the spin–orbit shift", "in choosing the cells, any more or less N than a stoichiometric face has was priced at whichever end of the semiconductor's range of chemical potentials favours it least", "the search could add or remove outer atoms, so the element that meets the contact needn't be the one that usually ends this face"], "electron_barrier_eV": 2.52, "hole_barrier_eV": 3.09, "hse06_band_gap_eV": 5.61, "interface_energy_J_per_m2": 1.58, "interface_energy_with_no_reservoir_J_per_m2": 2.13, "values_are": "means over the cells", "cells_without_a_result": 0, "barrier_standard_error_eV": 0.27, "barrier_standard_error_is": "from the 0.27 eV by which such a contact's cells usually scatter", "chemical_potentials_against_the_elements_eV": {"Al": -1.63, "N": -1.63, "La": -1.74, "Pt": -0.87}, "cells": [{"contact_face": "(111)", "contact_strains_percent": [-2.7, -2.7], "area_angstrom2": 25.1, "formula": "Al27La5N27Pt12", "electron_barrier_eV": 2.52, "hole_barrier_eV": 3.09, "interface_energy_J_per_m2": 1.58, "rough_electron_barrier_at_the_opposite_face_eV": 3.11, "k_mesh": [6, 6, 1], "largest_force_eV_per_angstrom": 0.133, "relaxation_settled": true, "thickest_mixed_layer_angstrom": 0.0, "contact_atoms": 17, "contact_atoms_over_3.6_angstrom_from_the_semiconductors": 12, "structure_from_the_learned_potential": {"lattice_angstrom": [[0.0, 5.38, 0.0], [-4.659, -2.69, 0.0], [1.349, -0.507, 36.225]], "species": ["Pt", "Pt", "Pt", "La", "Pt", "N", "N", "N", "Al", "Al", "Al", "N", "N", "N", "Al", "Al", "Al", "N", "N", "N", "Al", "Al", "Al", "N", "N", "N", "Al", "Al", "Al", "N", "N", "N", "Al", "Al", "Al", "N", "N", "N", "Al", "Al", "Al", "N", "N", "N", "Al", "Al", "Al", "N", "N", "N", "Al", "Al", "Al", "N", "N", "N", "Al", "Al", "Al", "Pt", "Pt", "Pt", "La", "Pt", "La", "Pt", "Pt", "Pt", "La", "Pt", "La"], "cartesian_positions_angstrom": [[-0.69, 4.488, -14.367], [-3.036, 0.454, -14.313], [-0.691, 1.778, -14.307], [-3.009, 3.194, -12.23], [-1.582, 0.362, -12.119], [-4.651, -2.674, -10.306], [-3.064, -0.035, -10.302], [-1.624, 2.696, -10.218], [-0.041, 1.823, -9.722], [-1.524, 4.469, -9.637], [-3.113, 1.729, -9.615], [-4.65, -0.893, -7.798], [-3.122, 1.778, -7.744], [-1.545, -0.888, -7.746], [-1.549, 2.687, -7.188], [-0.001, 0.012, -7.165], [-3.109, -0.013, -7.161], [-3.108, -0.004, -5.268], [0.0, 0.004, -5.27], [-1.552, 2.686, -5.282], [-0.002, 1.793, -4.676], [-1.552, 4.48, -4.683], [-3.105, 1.792, -4.683], [0.0, 1.793, -2.781], [-1.553, 4.483, -2.781], [-3.106, 1.793, -2.781], [-3.106, 0.0, -2.193], [0.0, 0.0, -2.193], [-1.553, 2.69, -2.193], [-3.106, 0.0, -0.294], [0.0, 0.0, -0.294], [-1.553, 2.69, -0.294], [0.0, 1.793, 0.294], [-1.553, 4.483, 0.294], [-3.106, 1.793, 0.294], [0.0, 1.793, 2.193], [-1.553, 4.483, 2.193], [-3.106, 1.793, 2.193], [-3.106, 0.0, 2.781], [0.0, 0.0, 2.781], [-1.553, 2.69, 2.781], [-3.106, 0.0, 4.678], [-0.0, -0.0, 4.692], [-1.553, 2.69, 4.687], [0.004, 1.798, 5.266], [-1.56, 4.484, 5.266], [-3.104, 1.787, 5.267], [-4.651, -0.886, 7.175], [-1.567, -0.893, 7.177], [-3.101, 1.78, 7.177], [-4.659, 2.691, 7.717], [-1.553, 2.691, 7.74], [-3.108, -0.001, 7.786], [-4.656, 2.689, 9.602], [-1.552, 2.692, 9.654], [-3.112, -0.004, 9.773], [-3.12, 1.828, 10.272], [-1.509, 4.488, 10.278], [-0.03, 1.753, 10.282], [-0.863, 1.304, 12.638], [-0.91, 3.991, 12.674], [-3.22, 2.61, 12.67], [-3.224, -0.059, 13.923], [-1.672, 2.611, 15.047], [-0.122, 5.31, 15.579], [-0.113, 2.612, 17.324], [-2.446, 1.265, 17.325], [-2.446, 3.959, 17.327], [-0.117, 5.305, 19.021], [-3.214, -0.084, 19.62], [-1.667, 2.621, 20.363]]}, "structure_relaxed_in_r2scan": {"lattice_angstrom": [[0.0, 5.38, 0.0], [-4.659, -2.69, 0.0], [1.331, -0.592, 36.187]], "species": ["Pt", "Pt", "Pt", "La", "Pt", "N", "N", "N", "Al", "Al", "Al", "N", "N", "N", "Al", "Al", "Al", "N", "N", "N", "Al", "Al", "Al", "N", "N", "N", "Al", "Al", "Al", "N", "N", "N", "Al", "Al", "Al", "N", "N", "N", "Al", "Al", "Al", "N", "N", "N", "Al", "Al", "Al", "N", "N", "N", "Al", "Al", "Al", "N", "N", "N", "Al", "Al", "Al", "Pt", "Pt", "Pt", "La", "Pt", "La", "Pt", "Pt", "Pt", "La", "Pt", "La"], "cartesian_positions_angstrom": [[-0.688, 4.574, -14.352], [-3.021, 0.556, -14.308], [-0.677, 1.872, -14.319], [-2.999, 3.303, -12.218], [-1.49, 0.469, -12.122], [-4.657, -2.69, -10.296], [-3.071, -0.063, -10.274], [-1.62, 2.67, -10.222], [-0.034, 1.805, -9.702], [-1.528, 4.455, -9.632], [-3.124, 1.708, -9.633], [-4.662, -0.909, -7.781], [-3.125, 1.768, -7.747], [-1.548, -0.909, -7.742], [-1.557, 2.671, -7.181], [-0.004, -0.005, -7.164], [-3.114, -0.024, -7.166], [-3.11, -0.011, -5.268], [-0.002, -0.004, -5.267], [-1.555, 2.679, -5.276], [-0.004, 1.787, -4.678], [-1.555, 4.474, -4.684], [-3.108, 1.786, -4.682], [0.0, 1.793, -2.781], [-1.553, 4.483, -2.781], [-3.106, 1.793, -2.781], [-3.106, 0.0, -2.193], [0.0, 0.0, -2.193], [-1.553, 2.69, -2.193], [-3.106, 0.0, -0.294], [0.0, 0.0, -0.294], [-1.553, 2.69, -0.294], [0.0, 1.793, 0.294], [-1.553, 4.483, 0.294], [-3.106, 1.793, 0.294], [0.0, 1.793, 2.193], [-1.553, 4.483, 2.193], [-3.106, 1.793, 2.193], [-3.106, 0.0, 2.781], [0.0, 0.0, 2.781], [-1.553, 2.69, 2.781], [-3.107, -0.001, 4.678], [-0.001, -0.001, 4.692], [-1.554, 2.689, 4.687], [0.003, 1.798, 5.267], [-1.561, 4.483, 5.268], [-3.104, 1.786, 5.268], [-4.652, -0.888, 7.173], [-1.568, -0.896, 7.174], [-3.102, 1.779, 7.175], [-4.66, 2.688, 7.722], [-1.554, 2.688, 7.748], [-3.109, -0.003, 7.793], [-4.66, 2.687, 9.598], [-1.556, 2.689, 9.651], [-3.112, -0.005, 9.762], [-3.123, 1.825, 10.271], [-1.514, 4.482, 10.276], [-0.031, 1.753, 10.281], [-0.807, 1.328, 12.655], [-0.932, 4.029, 12.68], [-3.206, 2.571, 12.674], [-3.211, -0.054, 13.981], [-1.654, 2.632, 15.006], [-0.107, 5.317, 15.613], [-0.106, 2.613, 17.295], [-2.451, 1.285, 17.292], [-2.426, 3.979, 17.3], [-0.118, 5.319, 19.029], [-3.22, -0.069, 19.589], [-1.671, 2.625, 20.326]]}}], "notes_on_the_results": {"notes": ["the search could add or remove atoms at the chemical potentials given, as if from a reservoir, and the interface energy includes what that gained; had the two crystals been their only source, with pure elements left over, the same cells would give 2.13 J/m², or less if those elements reacted in turn"]}, "run_times": ["structure search with the learned potential PET-MAD (71 atoms): 555 s on 16 vCPUs (AMD EPYC).", "r²SCAN relaxation in our DFT code (71 atoms): 245 s on 16 vCPUs (Intel Xeon).", "r²SCAN single point in our DFT code (71 atoms): 206 s on 16 vCPUs (Intel Xeon)."]}